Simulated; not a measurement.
{"formula": "Nb3VSn2C2", "space_group": "P3m1", "property": "electric field gradients and quadrupole couplings", "method": {"name": "r²SCAN", "program": "dft", "known_error": "In our tests on 74 crystals, 83 quadrupole couplings of various elements lay typically 10% from the measured ones, and within 25% four times in five, though small ones can be far off."}, "notes": ["The gradients are for atoms at rest. Vzz is the tensor's principal value of largest size. A coupling is the size of eQVzz/h, for the isotope's tabulated quadrupole moment Q (Stone, IAEA, INDC(NDS)-0833, 2021). A site's number counts its element's sites in the structure's order.", "Spin–orbit coupling is left out, which can move the gradients at and beside Sn. In our tests it moved some heavy elements' by next to nothing, and Bi's in Bi₂Se₃ by over half.", "The remaining notes are on the crystal's structure and ground state.", "r²SCAN puts grey tin, the reference for Sn, about 0.1 eV per atom too far below white tin, the metal (against the real difference in Mehl et al., arXiv:2010.07168). So a metal's formation energy can be about 0.1 eV too high for each Sn atom, as our fit to measured intermetallics also finds, with a wide scatter. That changes its energy above the hull only where elemental Sn is a competing phase."], "caution": "Some of these results are doubtful; see the notes after them.", "structure": {"cell": {"a": 3.234, "c": 13.538}, "sites": [["Nb", "1a", 0, 0, 0], ["Nb", "1a", 0, 0, 0.344], ["Nb", "1b", "1/3", "2/3", 0.514], ["V", "1b", "1/3", "2/3", 0.8476], ["Sn", "1a", 0, 0, 0.6866], ["Sn", "1b", "1/3", "2/3", 0.1725], ["C", "1c", "2/3", "1/3", 0.4291], ["C", "1c", "2/3", "1/3", 0.9149]], "relaxed_in": "r²SCAN", "starting_structure": "a calculated one from the Open Quantum Materials Database"}, "values": {"sites": {"Nb1": {"Vzz_1e21_V_per_m2": 3.73, "asymmetry": 0.0, "Vzz_axis": "along c", "isotope": "93Nb", "quadrupole_coupling_size_MHz": 28.9, "highest_NQR_line_MHz": 4.81}, "Nb2": {"Vzz_1e21_V_per_m2": 2.42, "asymmetry": 0.0, "Vzz_axis": "along c", "isotope": "93Nb", "quadrupole_coupling_size_MHz": 18.7, "highest_NQR_line_MHz": 3.12}, "Nb3": {"Vzz_1e21_V_per_m2": 2.04, "asymmetry": 0.0, "Vzz_axis": "along c", "isotope": "93Nb", "quadrupole_coupling_size_MHz": 15.8, "highest_NQR_line_MHz": 2.63}, "V": {"Vzz_1e21_V_per_m2": 0.9, "asymmetry": 0.0, "isotope": "51V", "quadrupole_coupling_size_MHz": 1.13, "highest_NQR_line_MHz": 0.243}, "Sn1": {"Vzz_1e21_V_per_m2": -26.4, "asymmetry": 0.0}, "Sn2": {"Vzz_1e21_V_per_m2": -25.7, "asymmetry": 0.0}, "C1": {"Vzz_1e21_V_per_m2": 0.12, "asymmetry": 0.0}, "C2": {"Vzz_1e21_V_per_m2": 0.18, "asymmetry": 0.0}}}, "ground_state": {"method": "r²SCAN", "program": "dft", "energy_above_hull_meV_per_atom": 22, "magnetic_order": "none"}, "notes_on_the_results": {"notes": ["By Löwdin's projections, Nb1's d orbitals hold 4.23 electrons, and dxy + dx²−y² − (dxz + dyz)/2 − dz² is 0.00, with z along the axis of Vzz; Nb2's d orbitals hold 4.21 electrons, and dxy + dx²−y² − (dxz + dyz)/2 − dz² is −0.04, with z along the axis of Vzz; Nb3's d orbitals hold 4.20 electrons, and dxy + dx²−y² − (dxz + dyz)/2 − dz² is −0.05, with z along the axis of Vzz. These counts move charge from anions to cations, so they compare only between sites with like neighbours, and to about 0.03 electron. A positive imbalance makes Vzz more positive, but uneven p orbitals, which aren't counted, often outweigh it.", "At V, Sn1, Sn2, C1 and C2, a coarser mesh of k-points may change the gradient by up to a quarter, or by 0.04 × 10²¹ V/m² where it is small."]}, "run_times": {"this_property": ["r²SCAN single point with electric field gradients, 2 runs (8 atoms): 17 s (1,800 k-points) and 27 s (3,528 k-points) on 16 vCPUs (AMD EPYC).", "r²SCAN single point (8 atoms, 900 k-points): 41 s on 4 vCPUs (AMD EPYC).", "Together these used 14 vCPU-minutes."]}}